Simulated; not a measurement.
{"formula": "LiCa3OsO6", "space_group": "R-3c", "property": "formation and cohesive energy", "units": {"formation energy": "eV per atom", "cohesive energy": "eV per atom"}, "notes": ["The measured volume is a single paper's, mostly at room temperature, and other papers' can differ from it by 1 or 2%.", "These energies are for 0 K, without zero-point motion, and without spin–orbit coupling unless their method names it.", "The starting structure is a measured one from the Crystallography Open Database, with 22 atoms in the primitive cell.", "Each ground state has the lowest of a few collinear magnetic orders, which needn't be the real crystal's.", "A method without structure_from relaxed the crystal itself. Its time sums all of its runs on this crystal, with any search of magnetic orders. A method with structure_from starts from that ground state, whose runs its time leaves out, and so does one with relaxed_again_from, which then relaxes the crystal by its own method. Runs on elements and free atoms, which many crystals share, are mostly left out too. Machines differ, so like runs' times can differ severalfold. K-points are counted before symmetry."], "calculated": {"the local density approximation": [{"method": "LDA", "program": "our DFT code", "notes": ["Its PAW files were made for PBE, and in tests two programs' LDA formation energies typically differed by 0.01 eV per atom, and by 0.02 in oxides."], "values": {"formation energy": -2.621}, "volume_above_measured_percent": -6.5, "magnetic_order": "antiferromagnetic", "vCPU_hours": 1.3, "longest_run": "Our DFT code, LDA single point (44 atoms, 64 k-points, spin-polarised, light settings): 71 s on 16 vCPUs (Intel Xeon)"}], "GGAs": [{"method": "BLYP", "program": "our DFT code", "values": {"formation energy": -2.428}, "volume_above_measured_percent": 5.3, "magnetic_order": "antiferromagnetic", "vCPU_hours": 1.1, "longest_run": "Our DFT code, BLYP single point (22 atoms, 128 k-points, spin-polarised): 40 s on 4 vCPUs (Intel Xeon)"}, {"method": "PBE", "program": "our DFT code", "values": {"formation energy": -2.276}, "volume_above_measured_percent": 1.7, "magnetic_order": "antiferromagnetic", "vCPU_hours": 1.0, "longest_run": "Our DFT code, PBE single point (22 atoms, 128 k-points, spin-polarised): 44 s on 4 vCPUs (Intel Xeon)"}, {"method": "PBEsol", "program": "our DFT code", "values": {"formation energy": -2.356}, "volume_above_measured_percent": -2.7, "magnetic_order": "antiferromagnetic", "vCPU_hours": 1.4, "longest_run": "Our DFT code, PBEsol single point (44 atoms, 54 k-points, spin-polarised, light settings): 55 s on 16 vCPUs (Intel Xeon)"}, {"method": "revPBE", "program": "our DFT code", "values": {"formation energy": -2.125}, "volume_above_measured_percent": 4.9, "magnetic_order": "antiferromagnetic", "vCPU_hours": 0.75, "longest_run": "Our DFT code, revPBE single point with band energies (22 atoms, 128 k-points, bands at 100 k-points, spin-polarised): 40 s on 16 vCPUs (Intel Xeon)"}, {"method": "RPBE", "program": "our DFT code", "values": {"formation energy": -2.111}, "volume_above_measured_percent": 5.8, "magnetic_order": "antiferromagnetic", "vCPU_hours": 0.86, "longest_run": "Our DFT code, RPBE single point (44 atoms, 3×3×3 k-mesh, spin-polarised, light settings): 41 s on 4 vCPUs (Intel Xeon)"}], "GGAs with dispersion forces": [{"method": "BEEF-vdW", "program": "VASP 6.6.1", "values": {"formation energy": -2.332}, "volume_above_measured_percent": 3.5, "magnetic_order": "antiferromagnetic"}, {"method": "optB86b-vdW", "program": "VASP 6.6.1", "values": {"formation energy": -2.479}, "volume_above_measured_percent": -1.3, "magnetic_order": "antiferromagnetic"}, {"method": "optB88-vdW", "program": "VASP 6.6.1", "values": {"formation energy": -2.573}, "volume_above_measured_percent": -0.3, "magnetic_order": "antiferromagnetic"}, {"method": "PBE+D3", "program": "our DFT code", "values": {"formation energy": -2.374}, "volume_above_measured_percent": -1.5, "magnetic_order": "antiferromagnetic", "vCPU_hours": 1.0, "longest_run": "Our DFT code, PBE+D3 single point (22 atoms, 160 k-points, spin-polarised): 44 s on 4 vCPUs (Intel Xeon)"}, {"method": "rev-vdW-DF2", "program": "VASP 6.6.1", "values": {"formation energy": -2.463}, "volume_above_measured_percent": -1.0, "magnetic_order": "antiferromagnetic"}, {"method": "revPBE+D3", "program": "our DFT code", "values": {"formation energy": -2.315}, "volume_above_measured_percent": -1.6, "magnetic_order": "antiferromagnetic", "vCPU_hours": 1.0, "longest_run": "Our DFT code, revPBE+D3 single point (22 atoms, 160 k-points, spin-polarised): 41 s on 4 vCPUs (Intel Xeon)"}, {"method": "rVV10", "program": "VASP 6.6.1", "values": {"formation energy": -2.502}, "volume_above_measured_percent": 1.9, "magnetic_order": "antiferromagnetic"}, {"method": "vdW-DF-cx", "program": "VASP 6.6.1", "values": {"formation energy": -2.418}, "volume_above_measured_percent": -2.0, "magnetic_order": "antiferromagnetic"}, {"method": "vdW-DF2", "program": "VASP 6.6.1", "values": {"formation energy": -2.642}, "volume_above_measured_percent": 6.7, "magnetic_order": "antiferromagnetic"}, {"method": "vdW-DF3-opt2", "program": "VASP 6.6.1", "values": {"formation energy": -2.498}, "volume_above_measured_percent": -1.6, "magnetic_order": "antiferromagnetic"}], "meta-GGAs": [{"method": "LAK", "program": "VASP 6.6.1", "values": {"formation energy": -2.571}, "volume_above_measured_percent": 1.8, "magnetic_order": "antiferromagnetic"}, {"method": "MS2", "program": "VASP 6.6.1", "values": {"formation energy": -2.335}, "volume_above_measured_percent": -1.3, "magnetic_order": "antiferromagnetic"}, {"method": "r²SCAN", "program": "our DFT code", "values": {"formation energy": -2.522, "cohesive energy": 5.52}, "volume_above_measured_percent": -0.7, "magnetic_order": "antiferromagnetic", "vCPU_hours": 0.75, "longest_run": "Our DFT code, r²SCAN single point (44 atoms, 32 k-points, spin-polarised, light settings): 65 s on 4 vCPUs (Intel Xeon 6975P-C)"}, {"method": "r²SCAN", "program": "VASP 6.6.1", "values": {"formation energy": -2.534, "cohesive energy": 5.51}, "volume_above_measured_percent": -0.8, "magnetic_order": "antiferromagnetic"}, {"method": "r²SCAN+D3", "program": "our DFT code", "values": {"formation energy": -2.573}, "volume_above_measured_percent": -2.1, "magnetic_order": "antiferromagnetic", "vCPU_hours": 1.4, "longest_run": "Our DFT code, r²SCAN+D3 single point (44 atoms, 3×3×3 k-mesh, spin-polarised, light settings): 50 s on 16 vCPUs (Intel Xeon)"}, {"method": "r²SCAN+D4", "program": "our DFT code", "values": {"formation energy": -2.552}, "volume_above_measured_percent": -1.5, "magnetic_order": "antiferromagnetic", "vCPU_hours": 0.83, "longest_run": "Our DFT code, r²SCAN+D4 single point (22 atoms, 54 k-points, spin-polarised): 28 s on 4 vCPUs (Intel Xeon)"}, {"method": "r²SCAN+rVV10", "program": "our DFT code", "values": {"formation energy": -2.568, "cohesive energy": 5.65}, "volume_above_measured_percent": -1.9, "magnetic_order": "antiferromagnetic", "vCPU_hours": 0.99, "longest_run": "Our DFT code, r²SCAN+rVV10 single point with band energies (22 atoms, 175 k-points, bands at 47 k-points, spin-polarised): 42 s on 16 vCPUs (Intel Xeon)"}, {"method": "SCAN", "program": "VASP 6.6.1", "values": {"formation energy": -2.535}, "volume_above_measured_percent": -1.5, "magnetic_order": "antiferromagnetic"}, {"method": "r²SCAN+rVV10, corrected for spin–orbit coupling", "program": "our DFT code", "structure_from": "r²SCAN+rVV10", "spin_orbit_shift_from": {"formation energy": "r²SCAN+rVV10+SOC in our DFT code"}, "values": {"formation energy": -2.569}, "vCPU_hours": 2.7, "longest_run": "Our DFT code, r²SCAN+rVV10+SOC single point with band energies (22 atoms, 3×3×3 k-mesh, with a search for the band edges over many further k-points): 9.2 min on 16 vCPUs (Intel Xeon)"}, {"method": "r²SCAN, corrected for spin–orbit coupling", "program": "our DFT code", "structure_from": "r²SCAN", "spin_orbit_shift_from": {"formation energy": "r²SCAN+SOC in our DFT code"}, "values": {"formation energy": -2.523}, "vCPU_hours": 1.6, "longest_run": "Our DFT code, r²SCAN+SOC single point with band energies (22 atoms, 3×3×3 k-mesh, with a search for the band edges over many further k-points): 5.2 min on 16 vCPUs (AMD EPYC)"}], "hybrid functionals": [{"method": "B3LYP", "program": "our DFT code", "values": {"formation energy": -2.529}, "volume_above_measured_percent": 2.5, "magnetic_order": "antiferromagnetic", "vCPU_hours": 4.6, "longest_run": "Our DFT code, B3LYP single point (22 atoms, 3×3×3 k-mesh, spin-polarised): 4.9 min on 16 vCPUs (Intel Xeon)"}, {"method": "HSE06", "program": "our DFT code", "values": {"formation energy": -2.339}, "volume_above_measured_percent": -0.6, "magnetic_order": "antiferromagnetic", "vCPU_hours": 4.4, "longest_run": "Our DFT code, HSE06 single point (22 atoms, 3×3×3 k-mesh, spin-polarised): 4.3 min on 16 vCPUs (Intel Xeon)"}, {"method": "HSE06+D3", "program": "our DFT code", "values": {"formation energy": -2.45}, "volume_above_measured_percent": -4.3, "magnetic_order": "antiferromagnetic", "vCPU_hours": 3.8, "longest_run": "Our DFT code, HSE06+D3 relaxation (22 atoms, 3×3×3 k-mesh, spin-polarised, 5 steps): 3.2 min on 16 vCPUs (Intel Xeon)"}, {"method": "HSEsol", "program": "our DFT code", "values": {"formation energy": -2.421}, "volume_above_measured_percent": -3.5, "magnetic_order": "antiferromagnetic", "vCPU_hours": 6.2, "longest_run": "Our DFT code, HSEsol relaxation (22 atoms, 3×3×3 k-mesh, spin-polarised, 6 steps): 8.3 min on 16 vCPUs (Intel Xeon)"}, {"method": "PBE0", "program": "our DFT code", "values": {"formation energy": -2.361}, "volume_above_measured_percent": -0.6, "magnetic_order": "antiferromagnetic", "vCPU_hours": 3.5, "longest_run": "Our DFT code, PBE0 single point (22 atoms, 3×3×3 k-mesh, spin-polarised): 2.2 min on 16 vCPUs (Intel Xeon)"}, {"method": "r²SCAN0", "program": "our DFT code", "values": {"formation energy": -2.532}, "volume_above_measured_percent": -2.0, "magnetic_order": "antiferromagnetic", "vCPU_hours": 3.9, "longest_run": "Our DFT code, r²SCAN0 relaxation (22 atoms, 3×3×3 k-mesh, spin-polarised, 5 steps): 3.2 min on 16 vCPUs (Intel Xeon)"}, {"method": "r²SCANh", "program": "our DFT code", "values": {"formation energy": -2.525}, "volume_above_measured_percent": -1.4, "magnetic_order": "antiferromagnetic", "vCPU_hours": 3.1, "longest_run": "Our DFT code, r²SCANh relaxation (22 atoms, 3×3×3 k-mesh, spin-polarised, 5 steps): 2.4 min on 16 vCPUs (Intel Xeon)"}, {"method": "HSE06, corrected for spin–orbit coupling", "program": "our DFT code", "structure_from": "HSE06", "spin_orbit_shift_from": {"formation energy": "r²SCAN+SOC in our DFT code"}, "values": {"formation energy": -2.34}, "vCPU_hours": 1.7, "longest_run": "Our DFT code, r²SCAN+SOC single point with band energies (22 atoms, 3×3×3 k-mesh, with a search for the band edges over many further k-points): 5.1 min on 16 vCPUs (Intel Xeon)"}]}, "without_a_value": [{"methods": ["AM05 in VASP"], "why": "It ran, and gave no value of this that we count. Its report says: Elemental O couldn't be calculated in AM05, so there is no formation energy."}, {"methods": ["revTPSS in VASP"], "why": "Our set-up doesn't run it."}, {"methods": ["OFR2 in VASP"], "why": "Our set-up doesn't run it."}]}